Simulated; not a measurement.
{"formula": "Mg16Zn12Sn", "space_group": "Cm", "property": "plasma frequency and Fermi velocity", "method": {"name": "r²SCAN", "program": "The DFT code and BoltzTraP2 26.3.1", "known_error": "In our tests on 28 metals, its plasma frequencies missed the measured ones by 13% in the median and were mostly too high, most of all in the magnets Fe and FeSn, at 1.7 and 2.6 times the measured."}, "notes": ["BoltzTraP2 interpolated the bands from 6751 irreducible k-points. The sums over the Fermi surface are at 300 K, without spin–orbit coupling. The plasma frequency is Drude's, unscreened. All electrons are taken to have one mean free path λ, which isn't calculated. Correlations that make electrons heavier are left out."], "values": {"plasma_frequency_eV": 3.84, "rms_fermi_velocity_1e5_m_per_s": 5.65, "resistivity_times_mean_free_path_1e-16_ohm_m2": 20.6, "lowest_plasma_frequency_eV": 3.4, "highest_plasma_frequency_eV": 4.16, "resistivity_times_mean_free_path_along_best_axis_1e-16_ohm_m2": 18.4, "resistivity_times_mean_free_path_along_worst_axis_1e-16_ohm_m2": 24.5}, "structure": {"cell": {"a": 10.183, "b": 14.105, "c": 9.122, "beta": 125.59}, "sites": [["Mg", "2a", 0, 0, 0], ["Mg", "2a", 0.0221, 0, 0.689], ["Mg", "2a", 0.3429, 0, 0.3408], ["Mg", "2a", 0.6052, 0, 0.2937], ["Mg", "4b", 0.0257, 0.2983, 0.3235], ["Mg", "4b", 0.0382, 0.3657, 0.9975], ["Mg", "4b", 0.2008, 0.1926, 0.6818], ["Mg", "4b", 0.3207, 0.3187, 0.9921], ["Mg", "4b", 0.3469, 0.3499, 0.3943], ["Mg", "4b", 0.4492, 0.1632, 0.5979], ["Zn", "2a", 0.6484, 0, 0.8168], ["Zn", "2a", 0.8079, 0, 0.1613], ["Zn", "4b", 0.0064, 0.1872, 0.825], ["Zn", "4b", 0.0819, 0.0957, 0.34], ["Zn", "4b", 0.186, 0.1885, 0.1886], ["Zn", "4b", 0.2355, 0.4049, 0.6352], ["Zn", "4b", 0.2817, 0.0941, 0.02], ["Sn", "2a", 0.3111, 0, 0.675]], "relaxed_in": "r²SCAN", "starting_structure": "a calculated one from the Alexandria database"}, "ground_state": {"method": "r²SCAN", "program": "dft", "energy_above_hull_meV_per_atom": 58, "magnetic_order": "none"}, "notes_on_the_results": {"notes": ["The plasma frequency is 4.16 eV along b, 3.91 along a and 3.40 normal to the ab plane, with a root mean square of 3.84. On their own k-mesh, these sums have 0.32 states per eV and atom at the Fermi level.", "The resistivity times λ is 18.4 × 10⁻¹⁶ Ω m² along b, 19.9 at 5° from a and 24.5 at 5° from the normal to the ab plane, with a harmonic mean of 20.6."]}, "run_times": {"this_property": ["r²SCAN single point with band energies, 17 runs (29 atoms, 90 k-points): from 99 s (bands at 52 k-points) to 14 min (bands at 1,125 k-points) on 16 vCPUs, summing to 2.1 h.", "BoltzTraP2, band interpolation and Boltzmann transport, 5 runs (29 atoms, 14 bands): from 6 s (52 irreducible k-points) to 27 s (2,321 irreducible k-points) on 4 vCPUs, summing to 55 s.", "BoltzTraP2, band interpolation and Boltzmann transport (29 atoms, 14 bands, 6,751 irreducible k-points): 2.4 min on 32 vCPUs (Intel Xeon).", "Together these used 35 vCPU-hours."]}}